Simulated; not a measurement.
{"formula": "Y4SnSe2S", "space_group": "Imma", "property": "band gap", "method": {"name": "HSE06, without phonons or spin–orbit coupling, but for the values that name the coupling", "program": "dft", "known_error": "In our tests HSE06 closed several narrow gaps, of up to 0.3 eV, and an optical one of 0.75 eV. A zero can also be false where the real crystal has a lower symmetry."}, "notes": ["The calculation keeps the crystal's symmetry, so it could miss a gap that needs orbitals or charges to order, or atoms to pair."], "values": {"band_gap_eV": 0.0, "band_gap_with_spin_orbit_eV": 0.0}, "structure": {"cell": {"a": 8.217, "b": 8.244, "c": 11.648}, "sites": [["Y", "8h", 0, 0.012, 0.748], ["Y", "8i", 0.244, 0.25, 0.5053], ["Sn", "4a", 0, 0, 0], ["Se", "4b", 0, 0, 0.5], ["Se", "4c", 0.25, 0.25, 0.25], ["S", "4d", 0.25, 0.25, 0.75]], "relaxed_in": "r²SCAN+rVV10", "starting_structure": "a calculated one from the Alexandria database"}, "ground_state": {"method": "r²SCAN+rVV10", "program": "dft", "energy_above_hull_meV_per_atom": 47, "band_gap_eV": 0.0, "band_gap_with_spin_orbit_eV": 0.0, "magnetic_order": "none"}, "notes_on_the_results": {"notes": ["When HSE06 is made self-consistent with spin–orbit coupling, there is still no gap."]}, "run_times": {"this_property": ["HSE06 single point with band energies (16 atoms, 48 k-points, bands at 10 k-points): 38 s on 16 vCPUs (AMD EPYC).", "r²SCAN+SOC single point with band energies (16 atoms, 72 k-points, with a search for the band edges over many further k-points): 60 s on 16 vCPUs (AMD EPYC).", "HSE06+SOC single point with band energies (16 atoms, 48 k-points, bands at 4 k-points): 12 min on 16 vCPUs (Intel Xeon).", "r²SCAN single point (16 atoms, 3×3×3 k-mesh): 19 s on 4 vCPUs (Intel Xeon).", "r²SCAN single point (16 atoms, 6×6×6 k-mesh): 7 s on 16 vCPUs (AMD EPYC).", "r²SCAN single point with band energies (16 atoms, 5×5×5 k-mesh, bands at 95 k-points): 19 s on 16 vCPUs (AMD EPYC).", "Together these used 3.9 vCPU-hours."]}}